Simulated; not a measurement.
{"title": "The binding of Ni–O pairs in Cu", "host": {"structure": "face-centred cubic", "space_group": "Fm-3m (225)", "sites_in_the_supercell": 108, "its_shortest_side_Å": 10.7}, "method": "Plane-wave PAW DFT in VASP 6.6.1, at 0 K and with no zero-point energy, in one periodic supercell of the ideal crystal. The learned potential PET-MAD proposed starts, and r²SCAN relaxed them. PBEsol and RPBE are single points on those structures, scaled to each one's own volume, and might themselves prefer others. All three share r²SCAN's corrections for a denser k-mesh and for elastic images. Relaxations were at a fixed lattice, at 420 eV on a 2×2×2 shifted mesh. The pairs' began shaken, and any symmetry that they nearly ended with was then made exact. The guests' values are from final single points at 500 eV, on a 4×4×4 shifted mesh, with Gaussian smearing of 0.2 eV extrapolated to none. The denser mesh is 6×6×6 shifted, with r²SCAN's density held, so VASP warns of its stress and forces, which aren't used. The potential relaxed 33 placings of the pair, and r²SCAN 3 of those: the nearest few, and the potential's lowest. So a lower form, or a bound one further apart, can have been missed. Sites are compared without the correction for images, with a replaced atom going to the bulk. Alone, Ni was relaxed with spin. No lone moment over 0.15 μB lasted, so the pairs were first relaxed without spin, and their final points started with moments of one sign. A run with spin began with a few cycles of PBEsol+U, which aren't meant to converge, so that its moments started full. No value has a U.", "definitions": "A binding energy is the total energy of the two lone guests' cells, less that of the pair's cell and the perfect one, so it's positive where they attract. It's corrected for each cell's elastic energy with its periodic images, by point dipoles in an anisotropic continuum, from r²SCAN's stresses and stiffness in all three methods. Each guest is on the site that r²SCAN found lowest for it alone, of those listed as tried, and may shift in a pair. Only the lowest place of each sort is given, and another, such as a second kind of void, can lie within 0.03 eV. The host lacks only the atoms that the guests replace. No further vacancy, antisite or third guest takes part, and nothing precipitates, though any of those may lie far lower. Spins are collinear, with no spin–orbit coupling. A relaxation volume is that by which the free crystal would swell, and a moment is that in the atom's own sphere. A guest's neighbours are the host's atoms up to 0.35 Å beyond its nearest. A lone guest's offset of under 0.1 Å from its site may only be left from a shaken start.", "lab_check": "Pairs of a substitutional and an interstitial guest missed our mark against measurements. For O with Ti, V and Ta in Nb, r²SCAN binds too weakly by 0.19, 0.14 and 0.24 eV (27, 25 and 80%), so its mean error is 37% of their mean binding, where the mark was 30%. The signs and the order are right. Those measurements (Lauf and Altstetter, Acta Metall. 27, 1979) rest on a model of trapping in alloys of a few per cent. No other host, and no interstitial but O, was checked.", "known_errors": "The cell's size is probably the largest error. Going from 108 to 256 atoms moved r²SCAN's binding energy of the closest pair by 0.004 eV (2%) for Al–Al in Cu and 0.005 (10%) for Cu–Cu in Al, but by 0.08 (48%) for Ti–O in Al, whose greatest fell by 0.06 (60%). So one of under about 0.1 eV may be the cell's, even where the methods agree. Relaxing at the coarser settings can leave 0.02 eV, which is 20% of a weak binding of 0.1 eV. In five cases, denser meshes moved r²SCAN's by up to 0.024 eV (at most 14% of a case's largest), and the other two methods', with the shared correction, by up to 0.04 (at most 42%). In two, a higher cutoff with harder datasets moved them by up to 0.008 eV (5%). Those tests moved a lone guest's relaxation volume by up to 1.3 Å³ (20%). A harder search with the same potential, from another seed, found no lower pair in 6 of 6 cases. All these tests were in Al or Cu, but for one of the self-consistent mesh in Mo. Halving the smearing moves a binding energy by 0.005 eV on average (5% of a weak one), and by up to 0.025. No second code has repeated these values.", "host's_volume_per_atom_Å³": {"r²SCAN": 11.39, "PBEsol": 11.31, "RPBE": 12.41}, "lone_guests_in_r²SCAN": {"Ni": {"site": "in place of Cu", "neighbours_Å": "12 Cu at 2.52", "off_its_site_Å": 0.0, "Bader_charge": -0.06, "moment_μB": 0.0, "relaxation_volume_Å³": -1.1, "principal_elastic_dipoles_eV": [-1.1, -1.1, -1.1]}, "O": {"site": "between the sites", "other_sites_tried_eV_above_it": {"off-centre in a vacancy of Cu": 0.25}, "neighbours_Å": "6 Cu at 1.97", "Bader_charge": -1.14, "relaxation_volume_Å³": 11.6, "principal_elastic_dipoles_eV": [11.8, 11.8, 11.8]}}, "pairs": [{"distance_Å": 1.87, "binding_energy_eV": {"r²SCAN": 0.088, "PBEsol": 0.076, "RPBE": 0.052}, "of_which_the_corrections_eV": {"for_images": -0.007, "to_the_densest_mesh": -0.009}, "r²SCAN": {"shared_neighbours": 4, "change_in_relaxation_volume_Å³": -0.3, "host's_largest_move_Å": 0.18, "Ni": {"neighbours_Å": "4 Cu at 2.45, 4 Cu at 2.56, 4 Cu at 2.75", "off_its_site_Å": 0.14, "Bader_charge": 0.15, "moment_μB": 0.36}, "O": {"neighbours_Å": "4 Cu at 1.97, 1 Cu at 2.00", "Bader_charge": -1.13, "moment_μB": 0.03}}}, {"distance_Å": 3.15, "binding_energy_eV": {"r²SCAN": -0.076, "PBEsol": -0.072, "RPBE": -0.069}, "of_which_the_corrections_eV": {"for_images": -0.006, "to_the_densest_mesh": -0.01}, "r²SCAN": {"shared_neighbours": 3, "change_in_relaxation_volume_Å³": -0.2, "host's_largest_move_Å": 0.18, "Ni": {"neighbours_Å": "3 Cu at 2.49, 6 Cu at 2.54, 3 Cu at 2.56", "off_its_site_Å": 0.05, "Bader_charge": -0.07, "moment_μB": 0.0}, "O": {"neighbours_Å": "3 Cu at 1.96, 3 Cu at 1.97", "Bader_charge": -1.14, "moment_μB": 0.0}}}, {"distance_Å": 4.03, "binding_energy_eV": {"r²SCAN": -0.008, "PBEsol": -0.008, "RPBE": -0.008}, "of_which_the_corrections_eV": {"for_images": -0.006, "to_the_densest_mesh": -0.008}, "r²SCAN": {"shared_neighbours": 1, "change_in_relaxation_volume_Å³": -0.2, "host's_largest_move_Å": 0.19, "Ni": {"neighbours_Å": "1 Cu at 2.43, 1 Cu at 2.48, 2 Cu at 2.50, 3 Cu at 2.51, 1 Cu at 2.52, 2 Cu at 2.54, 2 Cu at 2.56", "off_its_site_Å": 0.05, "Bader_charge": -0.06, "moment_μB": 0.0}, "O": {"neighbours_Å": "6 Cu at 1.97", "Bader_charge": -1.14, "moment_μB": 0.0}}}], "greatest_binding_energy_of_these_eV": {"r²SCAN": 0.088, "PBEsol": 0.076, "RPBE": 0.052}, "the_methods'_agreement": {"the_closest_form": "attracts in r²SCAN, PBEsol and RPBE", "each_method's_lowest_form": "attracts in r²SCAN, PBEsol and RPBE", "methods_that_prefer_another_form_than_r²SCAN's_by_over_0.02_eV": "none"}, "pairing_constant": {"about": "The number of pairs over the product of the lone guests' numbers, all three counted per host atom, in a dilute solution at equilibrium. It's summed over the listed forms that bind, each by its number of orientations, and has no vibrational or magnetic entropy, so it's good only to an order of magnitude at best. It's less sure where a lone guest rattles on its site, as F does in Cu, whose 24 orientations could as well count as one. The guests may not move fast enough to reach it.", "log10_at_100_°C": {"r²SCAN": 2.0, "PBEsol": 1.8, "RPBE": 1.5}, "log10_at_400_°C": {"r²SCAN": 1.4, "PBEsol": 1.3, "RPBE": 1.2}}, "atoms_near_r²SCAN's_lowest_pair_Å": "Ni 0.00 0.00 0.00; O 0.00 0.00 1.87; Cu 1.97 0.00 1.93; Cu -1.97 0.00 1.93; Cu 0.00 1.97 1.93; Cu 0.00 -1.97 1.93; Cu 0.00 0.00 3.88; Cu 1.80 0.00 -1.66; Cu -1.80 0.00 -1.66; Cu 0.00 1.80 -1.66; Cu 0.00 -1.80 -1.66; Cu 1.81 1.81 0.12; Cu -1.81 1.81 0.12; Cu 1.81 -1.81 0.12; Cu -1.81 -1.81 0.12; Cu 1.81 1.81 3.74; Cu -1.81 1.81 3.74; Cu 1.81 -1.81 3.74; Cu -1.81 -1.81 3.74", "run_times": ["a reference's energy against its size, by r²SCAN in VASP (1 atoms): 138 s on 32 vCPUs (AMD EPYC).", "a reference's energy against its size, by PBEsol in VASP (1 atoms): 50 s on 32 vCPUs (AMD EPYC).", "a reference's energy against its size, by RPBE in VASP (1 atoms): 55 s on 32 vCPUs (AMD EPYC).", "a relaxation by r²SCAN at the quick settings, in VASP, 9 runs (108 to 109 atoms): 539 to 2,849 s each on 32 vCPUs (AMD EPYC, Intel Xeon).", "the strained host, for its stiffness, by r²SCAN in VASP, 6 runs (1 atoms): 391 to 592 s each on 32 vCPUs (AMD EPYC).", "tests of the perfect cell for a distortion and a moment, by r²SCAN in VASP (108 atoms): 4,659 s on 32 vCPUs (AMD EPYC).", "a single point by r²SCAN at the final settings, and on a denser mesh with its density held, in VASP, 7 runs (108 to 109 atoms): 1,331 to 17,509 s each on 32 vCPUs (AMD EPYC, Intel Xeon).", "a search with the learned potential PET-MAD, 6 runs: 43 to 103 s each on 8 vCPUs (AMD EPYC, Intel Xeon).", "a single point by PBEsol at the final settings, in VASP, 6 runs (108 to 109 atoms): 366 to 3,790 s each on 32 vCPUs (AMD EPYC, Intel Xeon).", "a single point by RPBE at the final settings, in VASP, 6 runs (108 to 109 atoms): 449 to 4,011 s each on 32 vCPUs (AMD EPYC, Intel Xeon)."]}